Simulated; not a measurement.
{"formula": "La3IrO7", "space_group": "Cmcm", "property": "vacancy", "of": {"defect": "La vacancy", "site": ["La", "4a", 0, 0, 0], "charge": 0}, "method": {"name": "r²SCAN supercell, relaxed in a fixed cell", "program": "dft", "known_error": "In 25 pure metals the vacancy's energy was 0.3 eV from the measured one on average and up to 1.1 eV off, and five vacancies other than O's in compounds with a gap were 0.2 to 1.1 eV too low; no alloy or metallic compound was checked, and of magnetic compounds only two oxides, whose O vacancies were 0.3 and 0.9 eV too high."}, "notes": ["Those differ slightly, which adds to the error of any difference between the runs, and can by itself fail a check.", "It is in an antiferromagnetic supercell of 88 atoms that repeats every 10.2 Å.", "In the compound the chemical potential of La is at most its element's, and wherever it is lower, the vacancy costs less by as much.", "This functional tends to spread holes that may really be localised, with a distortion and a deep level, and no starting structure was made to localise a single one.", "Only the neutral defect was calculated, though in a crystal with a gap a charged one may cost less.", "An element's sites are numbered in the order in which the structure lists them.", "The values leave out spin–orbit coupling.", "The remaining notes are on the crystal's structure and ground state.", "The ground state's band edges weren't searched for again with spin–orbit coupling, so its gap with that may be too wide. The ground state's two gaps alone don't show whether spin–orbit coupling has inverted the bands.", "The magnetic orders were compared without spin–orbit coupling, which is strong on Ir, and can change which is lowest.", "r²SCAN can choose the wrong magnetic order, or give one to a crystal that really has none."], "caution": "Some of these results are doubtful; see the notes after them.", "structure": {"cell": {"a": 11.26, "b": 7.448, "c": 7.61}, "sites": [["La", "4a", 0, 0, 0], ["La", "8g", 0.2209, 0.3153, 0.25], ["Ir", "4b", 0, 0.5, 0], ["O", "4c", 0, 0.4112, 0.25], ["O", "8g", 0.13, 0.0309, 0.25], ["O", "16h", 0.1249, 0.3198, 0.5418]], "relaxed_in": "r²SCAN", "starting_structure": "a calculated one from the Materials Project"}, "values": {"formation_energy_with_its_atom_put_in_its_element_eV": 10.37, "the_same_with_no_atom_moved_eV": 13.64, "element_as": "double hcp La (space group P6_3/mmc)", "change_of_net_moment_muB": null}, "ground_state": {"method": "r²SCAN", "program": "dft", "energy_above_hull_meV_per_atom": 0, "magnetic_order": "antiferromagnetic"}, "notes_on_the_results": {"notes": ["Another defect let the crystal relax to a form that is 4 meV per atom lower, so the crystal is unstable at 0 K.", "Of the sites that DFT relaxed, the cheapest is La1.", "Relaxing moves the nearest atoms: 8 O by 0.33 to 0.47 Å outwards. The distances that shorten by 0.4 Å or more, to under 3.6 Å, are 4 O–O from 3.86 to 3.45 Å.", "It has no net moment in this cell, where both spins share an odd number of electrons equally, though a lone vacancy would have at least one unpaired. The crystal's gap in r²SCAN is 0.26 eV, and the vacancy leaves 5.0 holes in the valence band or near it. Electrons or holes crowd the band of so small a cell, and an estimate of that, 0.25 eV, has been taken off the energy. Even so, the vacancy's energy can lie 0.5 eV from a lone one's.", "The vacancy is set against the supercell relaxed without it, which lies 0.12 eV under the undistorted crystal. One La lies 7.7 Å away, about as far as the supercell reaches, yet its bond to one O, which is 6.3 Å from the defect, goes from 2.72 to 2.58 Å. So the distortion may be that of the defect and its copies together, and a lone one's may differ. A learned potential (PET-OMat) finds the crystal itself ready to distort, as DFT does, so DFT started from the undistorted crystal. There was no general search for other minima, and one may be lower. 12 further starting structures for DFT had a new bond between two of the vacancy's anions. Those gave no clearly lower form. Also relaxed: La2 from the undistorted crystal, 0.08 eV higher (its largest move is La's 0.31 Å); La2 from a starting structure with bonded anions, 0.10 eV higher, but 0.09 eV lower without our estimates for crowded bands (its largest move is O's 0.50 Å and its shortest new contact is La–O at 2.88 Å); another La2 from the undistorted crystal, 0.22 eV higher (its largest move is La's 0.30 Å); another La2 from a starting structure with bonded anions, 1.36 eV higher; another La2 from a starting structure with bonded anions, 1.58 eV higher; La2 from a starting structure with bonded anions, 1.60 eV higher; La2 from a starting structure with bonded anions, 1.67 eV higher; La1 from a starting structure with bonded anions, 1.80 eV higher; La1 from a starting structure with bonded anions, 1.90 eV higher; La1 from a starting structure with bonded anions, 2.23 eV higher; another La2 from a starting structure with bonded anions, 2.64 eV higher; La2 from a starting structure with bonded anions, 2.71 eV higher; and 2 more.", "The remaining notes are on the crystal's structure and ground state.", "Without a U, the gap in r²SCAN of a compound with moments on an open d shell can be several times too narrow.", "By the formula's charges, its Ir has four 5d electrons, and in an octahedron spin–orbit coupling usually leaves such an ion with no moment (J = 0). So the real crystal may well have no moments on Ir, and no order of them. In our tests K₂OsBr₆ and Ba₂YIrO₆ kept their moments even with the coupling, though both are really non-magnetic (Warzanowski et al., doi:10.1103/PhysRevB.108.125120, 2023; and Hammerath et al., arXiv:1707.06027, 2017)."]}, "run_times": {"this_property": ["The learned potential PET-OMat, relaxations of a supercell with a vacancy (87 atoms, 3 defect positions): 75 s on 16 vCPUs (Intel Xeon).", "r²SCAN relaxation in a fixed cell, 16 runs (8 k-points, spin-polarised): from 2.4 min (88 atoms, 8 steps) to 8.9 min (87 atoms, 20 steps) on 16 vCPUs (AMD EPYC), summing to 89 min.", "r²SCAN single point, 19 runs (spin-polarised): from 16 s (44 atoms, 16 k-points) to 5.1 min (87 atoms, 32 k-points) on 16 vCPUs (AMD EPYC), summing to 36 min.", "r²SCAN single point (87 atoms, 8 k-points, spin-polarised): 5.5 min on 16 vCPUs (AMD EPYC).", "Together these used 35 vCPU-hours.", "Its runs, timed or not, include those on the perfect crystal, but not any shared ones behind its element's energy."]}}